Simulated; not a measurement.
{"formula": "Ag2Se", "space_group": "Pnma", "property": "electric field gradients and quadrupole couplings", "method": {"name": "r²SCAN", "program": "dft", "known_error": "In our tests on 74 crystals, 83 quadrupole couplings of various elements lay typically 10% from the measured ones, and within 25% four times in five, though small ones can be far off."}, "notes": ["The gradients are for atoms at rest. Vzz is the tensor's principal value of largest size. A site's number counts its element's sites in the structure's order.", "The remaining notes are on the crystal's structure and ground state.", "A crystal with this formula and space group has been made, but this one began from another, predicted structure, and needn't have the same arrangement of atoms.", "r²SCAN puts Cu's and Ag's filled d levels too high, so such a compound's gap is typically 0.6 to 1.1 eV too narrow, and can close."], "caution": "The crystal's structure or ground state is in some doubt; see the notes after the results.", "structure": {"cell": {"a": 7.161, "b": 4.887, "c": 6.993}, "sites": [["Ag", "4c", 0.0764, 0.25, 0.2988], ["Ag", "4c", 0.3901, 0.25, 0.5706], ["Se", "4c", 0.2823, 0.25, -0.0309]], "relaxed_in": "r²SCAN", "starting_structure": "a calculated one from the Materials Project"}, "values": {"sites": {"Ag1": {"Vzz_1e21_V_per_m2": -7.08, "asymmetry": 0.38, "Vzz_axis": "towards a neighbouring Se"}, "Ag2": {"Vzz_1e21_V_per_m2": 3.4, "asymmetry": 0.53, "Vzz_axis": "at 74° to its shortest bond (to Se)"}, "Se": {"Vzz_1e21_V_per_m2": 9.4, "asymmetry": 0.7}}}, "ground_state": {"method": "r²SCAN", "program": "dft", "energy_above_hull_meV_per_atom": 9, "magnetic_order": "none"}, "notes_on_the_results": {"notes": ["By Löwdin's projections, Ag1's d orbitals hold 9.89 electrons, and dxy + dx²−y² − (dxz + dyz)/2 − dz² is +0.02, with z along the axis of Vzz; Ag2's d orbitals hold 9.90 electrons, and dxy + dx²−y² − (dxz + dyz)/2 − dz² is 0.00, with z along the axis of Vzz. These counts move charge from anions to cations, so they compare only between sites with like neighbours, and to about 0.03 electron. A positive imbalance makes Vzz more positive, but uneven p orbitals, which aren't counted, often outweigh it.", "The remaining notes are on the crystal's structure and ground state.", "The crystal's relaxation moved far from the starting structure.", "The crystal lies 9 meV per atom above another structure of this formula, a measured one (COD 2230972) in space group P2_12_12_1."]}, "run_times": {"this_property": ["r²SCAN single point with electric field gradients (12 atoms, 160 k-points): 27 s on 4 vCPUs (Intel Xeon).", "r²SCAN single point (12 atoms, 160 k-points): 40 s on 4 vCPUs (Intel Xeon).", "Together these used 4.5 vCPU-minutes."]}}